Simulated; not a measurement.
{"formula": "Cs3AgHg2Cl8", "space_group": "P-3m1", "property": "spin–orbit splittings at the band edges", "method": {"name": "r²SCAN with spin–orbit coupling", "program": "dft", "known_error": "In our tests on 11 semiconductors with no atom heavier than tellurium, r²SCAN's split-off energies were typically 5% under the measured ones (in Carrier and Wei, arXiv:cond-mat/0403409), while its gaps are usually too narrow, and its spin splittings have had only one test against measurement (Sakano et al., arXiv:1205.3005)."}, "notes": ["The bands, and so the gap, were made self-consistent with spin–orbit coupling, with no atom moved.", "The crystal has an inversion, which with time reversal keeps every level twofold, so no band's spins are split.", "The remaining notes are on the crystal's structure and ground state.", "r²SCAN+rVV10 puts Cu's and Ag's filled d levels too high, so such a compound's gap is typically 1 to 2 eV too narrow, and can close."], "values": {"r²SCAN_gap_without_the_coupling_eV": 1.87, "r²SCAN_gap_with_the_coupling_eV": 1.81, "valence_top_at": "Γ", "conduction_bottom_at": "Γ", "valence_spin_splitting_meV": 0, "valence_spin_splitting_coefficient_α_eV_Å": 0, "conduction_spin_splitting_meV": 0, "conduction_spin_splitting_coefficient_α_eV_Å": 0}, "structure": {"cell": {"a": 7.286, "c": 9.787}, "sites": [["Cs", "1a", 0, 0, 0], ["Cs", "2d", "1/3", "2/3", 0.3936], ["Ag", "1b", 0, 0, 0.5], ["Hg", "2d", "1/3", "2/3", 0.8128], ["Cl", "2d", "1/3", "2/3", 0.0575], ["Cl", "6i", 0.1602, 0.8398, 0.6798]], "relaxed_in": "r²SCAN+rVV10", "starting_structure": "a calculated one from the Alexandria database"}, "ground_state": {"method": "r²SCAN+rVV10", "program": "dft", "energy_above_hull_meV_per_atom": 32, "magnetic_order": "none"}, "notes_on_the_results": {"notes": ["Without the coupling, neither edge is a threefold level that lies clear of the other bands, so no split-off energy is given."]}, "run_times": {"this_property": ["r²SCAN single point, 2 runs (14 atoms): 16 s (36 k-points) and 24 s (100 k-points) on 4 vCPUs (Intel Xeon).", "r²SCAN single point with band energies, 2 runs (14 atoms, 36 k-points): 18 s (bands at 8 k-points) and 29 s (bands at 24 k-points) on 4 vCPUs (Intel Xeon).", "r²SCAN+SOC single point with band energies (14 atoms, 36 k-points, with a search for the band edges over many further k-points): 18 s on 16 vCPUs (Intel Xeon).", "Together these used 11 vCPU-minutes."]}}